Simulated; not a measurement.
{"property": "hyperfine couplings of a paramagnetic defect, as ESR and ENDOR would see them", "host": "α-Al₂O₃", "formula": "Al2O3", "defect": "Ge on a site of Al next to a vacancy of Al", "symbol": "Ge_Al–v_Al", "charge": 1, "spin_S": "3/2", "method": "Every coupling is calculated by DFT, and not measured, in the plane-wave PAW program VASP 6.6.1 (a patched build), with the tensors as in Szász, Hornos, Marsman and Gali (Phys. Rev. B 88, 075202). Each is under its method's name: the screened hybrid HSE06; DD-PBE0, an unscreened hybrid with a share of 1/ε∞ = 0.322 of exact exchange (with ε∞ from r²SCAN in our DFT code); the meta-GGA r²SCAN; or the GGA PBEsol. With less exact exchange a trapped carrier tends to spread further. The cell has 190 sites, on r²SCAN's lattice from our DFT code, with the Γ point alone, a cutoff of 400 eV and the PAW files Al_GW, Ge_d_GW and O. The starting structure and the spin came from an earlier search over sites, shapes and spins, in r²SCAN and HSE06 in our DFT code. HSE06 relaxed it at that spin, aiming at forces under 0.05 eV/Å. Each method was then made self-consistent at that one structure and spin, from HSE06's orbitals. The contact term includes VASP's perturbative term for the core's polarisation at O, which VASP finds with a GGA's potential in every method. It leaves out the frozen core's polarisation at Al and Ge. No zero-field splitting is given, since this method can't give one for spins on heavier atoms or on separate anions. The calculation is scalar-relativistic, with no spin–orbit coupling, and so has no g shift and no orbital term. It has no vibrations either. Nuclear spins, moments and abundances are from EasySpin's table, after Stone (IAEA INDC(NDS)-0658 and 0650).", "lab_check": "For nuclei other than transition-metal guests' own, the method passed its check against 73 measured couplings of 45 centres: HSE06's median error in a coupling's size was 7%, with 65 within 30%. DD-PBE0's was 7%, r²SCAN's 10% and PBEsol's 19%. HSE06's median error in 16 measured quadrupole couplings' sizes was 8%, and 58 of 71 centres had the point group of their source's model. Signs weren't checked, and many of the measured values were read from abstracts or from others' tables. Another 8 measured centres have no finished calculation.", "known_error": "In tests in HSE06 on a few centres, the largest coupling of the atom with the most spin changed by up to 7% in a cell twice as large (5 centres, in SiC, AlN, Si₃N₄ and HfO₂), by up to 3% with a higher cutoff and finer grids (9 centres), and by under 1% when relaxed further (10). In the first two of those tests, weaker couplings changed by up to 11% and 6%. All of those were at the Γ point. For five more centres in smaller cells of InGaZnO₄, In₂O₃ and ZnO, three of them at a mean-value point, the higher cutoff and finer grids changed none by over 4%. In narrower gaps the spin reaches further, and the errors are larger: for Se⁺ in Si, in PBEsol, 512 sites on a mesh changed the nearest Si's coupling by about 20%, and a weaker one by over a factor of two. Each PAW file was tested on a few small radicals or free ions, against all-electron X2C in PySCF in the same functional, with the coupling's operator by our own code. Each isotope below has VASP's error in a for the worst test with s-like spin, and for the worst with pure p or d spin, whose a comes from polarisation alone, where there was such a test. Those errors are percentages of the all-electron HSE06 value, and a positive one lies on the side away from zero. With p or d spin, much of r²SCAN's and PBEsol's difference from HSE06 in a is this error in the core's treatment, so b and the atoms' spins compare the functionals more fairly. The field gradients weren't tested in that way. Quadrupole couplings of B, Zn, Ga, Ge and In may be somewhat off. Searching 61 defects again, with three times the random moves, found a lower state at 7 of their 183 stable charges (4%).", "definitions": "Couplings are for H = S·A·I, with the state's whole spin S, and include the sign of the isotope's magnetic moment. The isotropic part a is the contact term. The axial part b is half of the dipolar principal value of largest size, so an axial tensor has a + 2b along its axis and a − b across it. At g = 2, 28.0 MHz splits a line by 1 mT. Vzz is the electric field gradient's principal value of largest size, and η is |Vxx − Vyy|/|Vzz|. In the methods other than HSE06, b and Vzz are from the principal values whose axes lie nearest to HSE06's. An atom's spin is the net spin, in electrons, of all the space that is nearer to it than to any other atom, so a vacancy's is shared among its neighbours. The parts by angular momentum are those within its PAW sphere, which misses much of a diffuse orbital and can take in some of a neighbour's. Places are in Å from the defect's middle. They and the axes are in the Cartesian frame of the primitive cell below. A small v is a vacancy.", "notes": ["The search's lowest state has opposed spins, whose couplings one determinant can't give, so the state with those spins parallel is given by our choice.", "Another state, with Sz = 1/2, was relaxed too, and in HSE06 lies 0.00 eV below this one, which is too close to tell which is the ground state. That one has opposed spins, and so is a mixture of spin states, whose own energies usually lie further apart.", "The quadrupole coupling of Al may be somewhat too small, through its PAW file."], "structure_in_HSE06": {"in_words": "One Ge lies on a 6-fold site of Al, with 6 O at 1.86 to 1.94 Å. A 6-fold site of Al is empty, 2.46 Å from the Ge.", "atoms_as_element_x_y_z_spin": ["Ge 0.00 0.00 1.23 0.00", "O -1.53 -0.03 0.19 0.01", "O 0.74 1.34 0.19 0.01", "O 0.79 -1.32 0.19 0.01", "O 1.64 -0.10 2.26 0.00", "O -0.91 -1.37 2.26 0.00", "O -0.73 1.47 2.26 0.00", "O 1.88 0.12 -2.09 0.79", "O -0.83 -1.69 -2.09 0.79", "O -1.04 1.57 -2.09 0.79"]}, "spin_on_all_atoms_by_element": {"HSE06": {"Al": -0.04, "Ge": 0.0, "O": 3.04}, "DD-PBE0": {"Al": -0.04, "Ge": 0.0, "O": 3.04}, "r²SCAN": {"Al": -0.04, "Ge": 0.0, "O": 3.04}, "PBEsol": {"Al": -0.01, "Ge": 0.0, "O": 3.02}}, "isotopes": {"⁷³Ge": {"I": "9/2", "γ/2π_MHz/T": -1.49, "Q_barn": -0.19, "natural_abundance_percent": 7.73, "tests_on_radicals": {"with s-like spin": {"all_electron_a_in_HSE06_MHz": -209, "VASP's_error_percent": {"HSE06": -3, "r²SCAN": -4, "PBEsol": 0}}, "with pure p spin": {"all_electron_a_in_HSE06_MHz": -60.2, "VASP's_error_percent": {"HSE06": -12, "r²SCAN": -18, "PBEsol": 1}}, "VASP's_error_in_b_in_HSE06_percent": -1}}, "¹⁷O": {"I": "5/2", "γ/2π_MHz/T": -5.774, "Q_barn": -0.0256, "natural_abundance_percent": 0.038, "tests_on_radicals": {"with s-like spin": {"all_electron_a_in_HSE06_MHz": -275, "VASP's_error_percent": {"HSE06": 3, "r²SCAN": 15, "PBEsol": 6}}, "with pure p spin": {"all_electron_a_in_HSE06_MHz": -58.8, "VASP's_error_percent": {"HSE06": 5, "r²SCAN": 69, "PBEsol": 19}}, "VASP's_error_in_b_in_HSE06_percent": 2}}, "²⁷Al": {"I": "5/2", "γ/2π_MHz/T": 11.103, "Q_barn": 0.1466, "natural_abundance_percent": 100.0, "tests_on_radicals": {"with s-like spin": {"all_electron_a_in_HSE06_MHz": 640, "VASP's_error_percent": {"HSE06": -1, "r²SCAN": -5, "PBEsol": 0}}, "with pure p spin": {"all_electron_a_in_HSE06_MHz": -118, "VASP's_error_percent": {"HSE06": 4, "r²SCAN": 11, "PBEsol": -4}}, "VASP's_error_in_b_in_HSE06_percent": 0}}}, "about_the_shells": "No symmetry was imposed on the runs. The approximate point group has those of the crystal's operations that keep the nearby atoms within 0.07 Å (0.2 Å in a flexible network, if its bonds match), and the main spins and their couplings within 15%, in HSE06 or on a mesh if one was run. Spins and tensors are averaged over it, since the supercell and its k-point often have less symmetry than the defect. Where they split like nuclei by more than that, the group found is too low. A shell is the nuclei of one element that lie about as far from the defect's middle and whose principal values match within about 5% of the largest, by symmetry or by chance. Its values are their mean, and its place, neighbours and axis are those of one of them. Only the defect's own atoms, those with the most spin and the most strongly coupled are given, and none that lies nearly as close to the defect's image in the next cell. The values are for one frozen structure, whose spin can be gathered on fewer atoms than ESR finds. A real centre that hops or tunnels between like distortions shows their average, and one on another of the host's sites may differ.", "approximate_point_group": "C3", "shells": [{"nucleus": "⁷³Ge", "count": 1, "role": "the defect's own", "place_Å": "0.00 0.00 1.23", "from_the_nearest_atom_with_the_most_spin_Å": 3.82, "neighbours": "6 O at 1.86 to 1.94 Å", "spin_on_each_atom": {"HSE06": 0.0, "DD-PBE0": 0.0, "r²SCAN": -0.001, "PBEsol": -0.001}, "spin_in_its_sphere_in_HSE06": {"p": -0.001}, "isotropic_a_MHz": {"HSE06": 0.34, "DD-PBE0": 0.26, "r²SCAN": 0.74, "PBEsol": 1.0}, "axial_b_MHz": {"HSE06": -0.03, "DD-PBE0": -0.03, "r²SCAN": -0.04, "PBEsol": -0.03}, "principal_values_in_HSE06_MHz": [0.37, 0.37, 0.27], "quadrupole_coupling_eQVzz/h_MHz": {"HSE06": -6.17, "DD-PBE0": -6.37, "r²SCAN": -5.62, "PBEsol": -5.27}, "η_in_HSE06": 0.0}, {"nucleus": "¹⁷O", "count": 3, "role": "the one with the most spin in HSE06", "place_Å": "-1.04 1.57 -2.09", "neighbours": "3 Al at 1.87 to 1.94 Å", "spin_on_each_atom": {"HSE06": 0.79, "DD-PBE0": 0.821, "r²SCAN": 0.725, "PBEsol": 0.62}, "spin_in_its_sphere_in_HSE06": {"s": 0.012, "p": 0.644}, "isotropic_a_MHz": {"HSE06": -16.0, "DD-PBE0": -18.0, "r²SCAN": -30.6, "PBEsol": -8.64}, "core's_part_of_a_in_HSE06_MHz": 34.2, "axial_b_MHz": {"HSE06": -40.8, "DD-PBE0": -42.3, "r²SCAN": -38.0, "PBEsol": -31.8}, "principal_values_in_HSE06_MHz": [-97.7, 24.9, 24.7], "axis_of_b_in_HSE06": "-0.63 0.78 0.01", "quadrupole_coupling_eQVzz/h_MHz": {"HSE06": -13.2, "DD-PBE0": -13.9, "r²SCAN": -11.9, "PBEsol": -9.38}, "η_in_HSE06": 0.22}, {"nucleus": "¹⁷O", "count": 3, "place_Å": "3.80 1.34 -2.07", "from_the_nearest_atom_with_the_most_spin_Å": 2.28, "neighbours": "4 Al at 1.86 to 2.04 Å", "spin_on_each_atom": {"HSE06": 0.149, "DD-PBE0": 0.135, "r²SCAN": 0.158, "PBEsol": 0.169}, "spin_in_its_sphere_in_HSE06": {"s": 0.005, "p": 0.131}, "isotropic_a_MHz": {"HSE06": -11.6, "DD-PBE0": -12.3, "r²SCAN": -13.2, "PBEsol": -8.13}, "core's_part_of_a_in_HSE06_MHz": 7.08, "axial_b_MHz": {"HSE06": -8.66, "DD-PBE0": -7.96, "r²SCAN": -9.1, "PBEsol": -9.22}, "principal_values_in_HSE06_MHz": [-28.9, -2.92, -2.87], "axis_of_b_in_HSE06": "0.82 0.56 0.12", "quadrupole_coupling_eQVzz/h_MHz": {"HSE06": 3.41, "DD-PBE0": 3.29, "r²SCAN": 3.36, "PBEsol": 3.35}, "η_in_HSE06": 0.78}, {"nucleus": "²⁷Al", "count": 3, "place_Å": "-2.41 1.38 -3.45", "from_the_nearest_atom_with_the_most_spin_Å": 1.93, "neighbours": "6 O at 1.82 to 2.00 Å", "spin_on_each_atom": {"HSE06": -0.007, "DD-PBE0": -0.007, "r²SCAN": -0.006, "PBEsol": -0.003}, "spin_in_its_sphere_in_HSE06": {"s": -0.003, "p": -0.004, "d": -0.001}, "isotropic_a_MHz": {"HSE06": -8.21, "DD-PBE0": -8.39, "r²SCAN": -7.33, "PBEsol": -6.57}, "axial_b_MHz": {"HSE06": 0.47, "DD-PBE0": 0.49, "r²SCAN": 0.39, "PBEsol": 0.32}, "principal_values_in_HSE06_MHz": [-8.76, -8.59, -7.28], "axis_of_b_in_HSE06": "0.82 -0.23 0.52", "quadrupole_coupling_eQVzz/h_MHz": {"HSE06": 3.49, "DD-PBE0": 3.52, "r²SCAN": 3.38, "PBEsol": 3.51}, "η_in_HSE06": 0.64}, {"nucleus": "²⁷Al", "count": 3, "place_Å": "2.42 -1.45 -2.95", "from_the_nearest_atom_with_the_most_spin_Å": 1.87, "neighbours": "6 O at 1.84 to 1.99 Å", "spin_on_each_atom": {"HSE06": -0.005, "DD-PBE0": -0.005, "r²SCAN": -0.005, "PBEsol": -0.003}, "spin_in_its_sphere_in_HSE06": {"s": -0.002, "p": -0.004}, "isotropic_a_MHz": {"HSE06": -6.57, "DD-PBE0": -6.7, "r²SCAN": -6.56, "PBEsol": -5.83}, "axial_b_MHz": {"HSE06": 0.43, "DD-PBE0": 0.44, "r²SCAN": 0.36, "PBEsol": 0.33}, "principal_values_in_HSE06_MHz": [-7.2, -6.79, -5.7], "axis_of_b_in_HSE06": "-0.40 0.82 0.42", "quadrupole_coupling_eQVzz/h_MHz": {"HSE06": -2.04, "DD-PBE0": -2.13, "r²SCAN": -1.82, "PBEsol": -1.77}, "η_in_HSE06": 0.36}, {"nucleus": "²⁷Al", "count": 3, "place_Å": "-2.35 1.31 -0.68", "from_the_nearest_atom_with_the_most_spin_Å": 1.94, "neighbours": "6 O at 1.79 to 2.04 Å", "spin_on_each_atom": {"HSE06": -0.006, "DD-PBE0": -0.006, "r²SCAN": -0.006, "PBEsol": -0.005}, "spin_in_its_sphere_in_HSE06": {"s": -0.002, "p": -0.003, "d": -0.001}, "isotropic_a_MHz": {"HSE06": -5.54, "DD-PBE0": -5.61, "r²SCAN": -5.37, "PBEsol": -5.34}, "axial_b_MHz": {"HSE06": 0.47, "DD-PBE0": 0.49, "r²SCAN": 0.39, "PBEsol": 0.33}, "principal_values_in_HSE06_MHz": [-6.12, -5.89, -4.61], "axis_of_b_in_HSE06": "0.71 -0.11 -0.69", "quadrupole_coupling_eQVzz/h_MHz": {"HSE06": 2.91, "DD-PBE0": 3.01, "r²SCAN": 2.67, "PBEsol": 2.58}, "η_in_HSE06": 0.96}, {"nucleus": "¹⁷O", "count": 3, "place_Å": "0.92 -1.36 -4.20", "from_the_nearest_atom_with_the_most_spin_Å": 2.74, "neighbours": "4 Al at 1.84 to 2.02 Å", "spin_on_each_atom": {"HSE06": 0.019, "DD-PBE0": 0.016, "r²SCAN": 0.025, "PBEsol": 0.031}, "spin_in_its_sphere_in_HSE06": {"p": 0.017}, "isotropic_a_MHz": {"HSE06": -0.85, "DD-PBE0": -0.9, "r²SCAN": -1.15, "PBEsol": -0.5}, "core's_part_of_a_in_HSE06_MHz": 0.95, "axial_b_MHz": {"HSE06": -1.14, "DD-PBE0": -1.02, "r²SCAN": -1.45, "PBEsol": -1.59}, "principal_values_in_HSE06_MHz": [-3.14, 0.54, 0.04], "axis_of_b_in_HSE06": "0.00 0.52 0.86", "quadrupole_coupling_eQVzz/h_MHz": {"HSE06": 1.88, "DD-PBE0": 1.91, "r²SCAN": 1.68, "PBEsol": 1.65}, "η_in_HSE06": 0.54}, {"nucleus": "²⁷Al", "count": 3, "place_Å": "4.76 2.76 -2.93", "from_the_nearest_atom_with_the_most_spin_Å": 4.0, "neighbours": "6 O at 1.85 to 1.97 Å", "spin_on_each_atom": {"HSE06": 0.006, "DD-PBE0": 0.005, "r²SCAN": 0.006, "PBEsol": 0.007}, "spin_in_its_sphere_in_HSE06": {"s": 0.001, "p": 0.003, "d": 0.002}, "isotropic_a_MHz": {"HSE06": 1.42, "DD-PBE0": 1.57, "r²SCAN": 1.37, "PBEsol": 1.27}, "axial_b_MHz": {"HSE06": 0.67, "DD-PBE0": 0.61, "r²SCAN": 0.69, "PBEsol": 0.74}, "principal_values_in_HSE06_MHz": [2.75, 0.81, 0.7], "axis_of_b_in_HSE06": "0.49 0.73 -0.48", "quadrupole_coupling_eQVzz/h_MHz": {"HSE06": 3.08, "DD-PBE0": 3.03, "r²SCAN": 2.93, "PBEsol": 2.9}, "η_in_HSE06": 0.66}], "agreement_between_methods": {"about": "Each is against HSE06. The overlap is 1 − Σ|s − s′|/Σ(|s| + |s′|) over all atoms, and is 1 where their spins are the same. The counts and the mean are over the shells above that have a principal value of 5 MHz or more in HSE06, and the mean is of the changes' sizes, in the principal value whose axis lies nearest to that of HSE06's largest.", "DD-PBE0": {"overlap_of_the_atoms'_spins": 0.97, "shells_with_the_same_sign_of_a": "5 of 5", "same_strongest_shell": true, "mean_change_in_the_largest_principal_value_percent": 3}, "r²SCAN": {"overlap_of_the_atoms'_spins": 0.94, "shells_with_the_same_sign_of_a": "5 of 5", "same_strongest_shell": true, "mean_change_in_the_largest_principal_value_percent": 7}, "PBEsol": {"overlap_of_the_atoms'_spins": 0.84, "shells_with_the_same_sign_of_a": "5 of 5", "same_strongest_shell": true, "mean_change_in_the_largest_principal_value_percent": 14}}, "host_crystal": {"space_group": "R-3c", "primitive_cell_Å": ["-4.7596 0.0000 0.0000", "2.3798 -4.1219 0.0000", "-2.3798 1.3740 4.3321"], "supercell_matrix": [[-2, -3, -1], [0, 2, -1], [3, 0, -1]], "nearest_image_Å": 12.7}, "run_times": ["a rough start in PBEsol or PBEsol+U, an HSE06 relaxation, and the couplings in HSE06 and then in the three other methods, in VASP (189 atoms): 5,393 s on 16 vCPUs (AMD EPYC).", "a rough start in PBEsol or PBEsol+U and an HSE06 relaxation of the other state, in VASP (189 atoms): 1,182 s on 16 vCPUs (AMD EPYC)."]}